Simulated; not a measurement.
{"formula": "Zn3BeO4", "space_group": "I-42m", "property": "large polarons", "method": {"name": "r²SCAN, by Fröhlich's model and Feynman's solution of it, from the band masses, the Born charges and the vibrations at Γ", "program": "dft", "known_error": "In our tests on six simple semiconductors and halides, the electrons' coupling lay within 20% of the value that follows from measurements in five (listed by Devreese, arXiv:cond-mat/0004497) and was half of it in CuCl (whose measured phonon we took from memory), and holes, edges of d or f bands and compounds of Pb, Bi or Po weren't tested."}, "notes": ["Masses are in electron masses, at the polar phonons' energy from each band edge, and α is the Fröhlich coupling. The model leaves out short-range forces, which can trap a carrier whatever its α.", "The remaining notes are on the crystal's structure and ground state.", "The gap of an oxide of Zn, Cd, In or tetravalent Sn in r²SCAN is often half the real one."], "caution": "The crystal's structure or ground state is in some doubt; see the notes after the results.", "values": {"electron_frohlich_coupling": 1.03, "electron_polaron_binding_meV": 80, "electron_polaron_mass_m_e": 0.36, "hole_frohlich_coupling": 2.41, "hole_polaron_binding_meV": 192, "hole_polaron_mass_m_e": null, "mean_longitudinal_polar_phonon_meV": 77}, "structure": {"cell": {"a": 4.375, "c": 8.617}, "sites": [["Zn", "2a", 0, 0, 0], ["Zn", "4d", 0, 0.5, 0.25], ["Be", "2b", 0, 0, 0.5], ["O", "8i", 0.2196, 0.2196, 0.3884]], "relaxed_in": "r²SCAN", "starting_structure": "a calculated one from the Materials Project"}, "ground_state": {"method": "r²SCAN", "program": "dft", "energy_above_hull_meV_per_atom": 39, "magnetic_order": "none"}, "notes_on_the_results": {"notes": ["ε∞ is 3.89 and ε₀ is 8.70, and 1/ε∞ − 1/ε₀, as a mean over directions, is 0.142. The longitudinal polar modes that screen most lie between 54 and 98 meV.", "Electrons, at Γ: the conductivity mass is 0.30, and α uses ⟨√m⟩² = 0.29. Summed over the polar modes, α is 1.03, and with a mean phonon of 77 meV the length √(ħ/2mω) is 13.1 Å. The polaron is bound by 80.4 meV, and its mass is 0.36.", "Holes, at Γ: the conductivity mass is 1.9, and α uses ⟨√m⟩² = 1.6, over 2 bands. Summed over the polar modes, α is 2.41, and with a mean phonon of 77 meV the length √(ħ/2mω) is 5.6 Å. The polaron is bound by 192 meV, and its mass is 3.2. The bands' mixing, which is left out, would make the polaron heavier. By direction and band, the masses run from about 0.34 to 5.5 or more, so one mass stands for them only roughly. So heavy a carrier, with so short a length, may really be a small polaron, which this model doesn't describe. The band is no ellipsoid, and by a rough estimate its warping could change the polaron's mass by over a fifth. So the polaron's mass counts as no value.", "Each band within 0.12 eV of an edge is calculated out to 0.4 Å⁻¹ from it, and interpolated smoothly between the calculated directions. The conductivity mass is from the carriers' mean squared speed in those bands, by Boltzmann's weights. Their kT is set to two fifths of the phonons' energy, so that a parabolic band's current would be carried at that energy.", "For the coupling and the range of masses, a band is taken as a parabola in each direction, which understates α and the polaron's mass where it flattens further out. Where it doesn't reach the phonons' energy, the parabola is fitted where it comes nearest to that, and is rough. In the coupling, a split-off band counts by its Boltzmann factor at 300 K, or is left out if it's over 0.04 eV away and flat in some direction. A polaron's mass is the conductivity mass times the factor that Feynman's whole solution gives for the ellipsoid that best fits its band.", "The remaining notes are on the crystal's structure and ground state.", "Another structure of this formula, one from Alexandria in space group Pmn2_1, lies 16 meV per atom below the crystal."]}, "run_times": {"this_property": ["r²SCAN DFPT Γ-point phonons, permittivity and Born charges with their ground state (8 atoms, 200 k-points, further k-points of its own for the field's response): 33 s on 4 vCPUs (AMD EPYC 9R45).", "r²SCAN single point with band energies (8 atoms, 128 k-points, bands at 49 k-points): 7 s on 4 vCPUs (AMD EPYC).", "Together these used 2.7 vCPU-minutes."]}}